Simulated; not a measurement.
{"formula": "BaSr2CaZn", "space_group": "P4/mmm", "property": "magnetic ground state among collinear orders", "method": {"name": "r²SCAN", "program": "dft", "known_error": "On metals with no moment on V to Ni or in an f shell in our tests, it told rightly whether a magnet has a net moment or is an antiferromagnet in 4 of 7, gave moments to 7 of 18 that have no magnetic order, and made weak magnets' moments several times too large. Its competing phases and elements may have used any of our builds. Put on one zero, their energies agreed within 0.13 meV per atom in nine of ten, but about one magnetic run in fifty ended in another state."}, "notes": ["The moments are spins alone, and a site's is that within a sphere whose radius is about 0.4 of its atom's shortest bond.", "The polarisation is averaged over about 0.1 eV.", "r²SCAN can give a metal moments that are too large, or that the real one lacks, and can choose the wrong order."], "caution": "Some of these results are doubtful; see the notes after them.", "structure": {"cell": {"a": 6.331, "c": 6.032}, "sites": [["Ba", "1a", 0, 0, 0], ["Sr", "2e", 0, 0.5, 0.5], ["Ca", "1c", 0.5, 0.5, 0], ["Zn", "1d", 0.5, 0.5, 0.5]], "relaxed_in": "r²SCAN", "starting_structure": "a calculated one from the Alexandria database"}, "values": {"magnetic_order": "ferromagnetic", "kind_of_order_is_decided_in_this_method": false, "net_moment_μB_per_formula_unit": 0.09, "magnetisation_T": 0.004, "site_moments_μB": {"Ba": 0.15, "Zn": -0.15}, "spin_polarisation_at_fermi_level_percent": 46, "list_of_orders": [{"order": "parallel spins", "energy_meV_per_magnetic_atom": 0}, {"order": "no moments", "energy_meV_per_magnetic_atom": 74}]}, "ground_state": {"method": "r²SCAN", "program": "dft", "energy_above_hull_meV_per_atom": 69}, "notes_on_the_results": {"notes": ["A rougher run with slight opposed spins ended close enough in energy to parallel spins that those may not be the lowest, so the kind of order isn't decided.", "By their coarse meshes of k-points, the list's energies can be several meV off.", "This is the lowest state found from eight collinear starts. The list's distances and energies, per Zn, are from rougher runs with fewer k-points, on the structure relaxed from parallel spins. With the two compared states relaxed and with the full k-points, the best other state lies 68 meV per Zn higher. One rougher run, whose opposed spins are slight within the atomic spheres, ended 14.6 meV per Zn above parallel spins, and isn't counted among the other states. So parallel spins may lead by less or not at all."]}}